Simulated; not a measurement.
{"formula": "CaGe(BO3)2", "space_group": "R-3", "property": "point defect", "of": {"defect": "Ge on B's site"}, "method": {"name": "HSE06 supercell at one k-point, with the atoms held where r²SCAN left them after a search in PBEsol, and corrected for its size", "program": "VASP 6.6.1, with our DFT code for the band gap and the permittivities, and pydefect 0.10.1 for the correction"}, "notes": ["Charges from +1 to −1 were calculated, in a supercell of 110 atoms whose images lie 10.8 Å apart. There, at one mean-value k-point, away from Γ, VASP relaxed ten defect structures with PBEsol, and then, with r²SCAN, the best at each charge that the defect held. A relaxation stops, often at its first step in the second functional, once it is predicted to gain under 4 meV more in the first or 8 meV in the second, and that gain is counted. One that runs out of steps may have up to 50 meV left. The size correction (after Kumagai and Oba) uses a static permittivity of 7.5 to 9.4 by axis.", "Only the nearest neighbours are listed, so longer bonds may be left out.", "The remaining notes are on the crystal's structure and ground state.", "The gap in r²SCAN is typically 20 to 30% too narrow, by our tests."], "caution": "Some of these results are doubtful; see the notes after them.", "values": {"host_band_gap_eV": 6.7, "stable_charges": [1, -1], "transition_levels": [{"charges": "+1/-1", "above_valence_band_eV": 4.87, "below_conduction_band_eV": 1.83}]}, "structure": {"cell": {"a": 4.708, "c": 15.637}, "sites": [["Ca", "3a", 0, 0, 0], ["Ge", "3b", 0, 0, 0.5], ["B", "6c", 0, 0, 0.2335], ["O", "18f", 0.0207, 0.4013, 0.9042]], "relaxed_in": "r²SCAN", "starting_structure": "a calculated one, made by putting other elements into a structure from the Materials Project or the Crystallography Open Database and relaxing it with the learned potential PET-OMat"}, "ground_state": {"method": "r²SCAN", "program": "our DFT code", "energy_above_hull_meV_per_atom": 6, "magnetic_order": "none"}, "notes_on_the_results": {"notes": ["VASP then ran HSE06 on three of the defect's structures and on the perfect cell, with the atoms held. Those are the states that were stable in r²SCAN or might become so, and the hybrid hasn't tested any other charge. The valence-band top is the perfect cell's highest level, moved by r²SCAN's step from its k-point to the true top, and the gap of 6.7 eV is HSE06's by our DFT code.", "As the Fermi level rises through the gap, the defect's charge goes from +1 to −1. (+1/−1) lies 4.87 eV above the valence-band top and 1.83 eV below the conduction-band bottom. It takes more than one electron at once (negative U), and there the charge 0 lies 0.16 eV higher.", "Counting from the valence-band top, the study from r²SCAN's energies, in the same gap, has (+1/−1) at 4.79 eV.", "At a charge of +1, it has 6 O at 1.78 to 2.07 Å, where B had 3 O at 1.38 Å, and lies 0.7 Å off the site. At a charge of −1, it has 3 O at 1.84 Å, where B had 3 O at 1.38 Å, and lies 0.8 Å off the site.", "HSE06 often makes so wide a gap too narrow, by a few tenths of an eV or, in the widest, by over 2 eV, so levels may lie further from one edge or both than is given, and one just inside the true gap may be missed."], "on_the_method": {"known_error": "This sort of defect wasn't checked systematically, but donors' levels deeper than 0.1 eV were 0.3 eV from measured ones on average, and anion vacancies' 0.5 eV."}}, "run_times": {"this_property": ["Our DFT code, r²SCAN single point (10 atoms, 100 k-points): 3 s on 4 vCPUs (Intel Xeon 6975P-C).", "Our DFT code, HSE06 single point with band energies (10 atoms, 4×4×4 k-mesh, bands at 1 k-point): 20 s on 16 vCPUs (Intel Xeon).", "Our DFT code, r²SCAN single point with band energies (10 atoms, 196 k-points, bands at 4 k-points): 4 s on 4 vCPUs (AMD EPYC).", "Our DFT code, r²SCAN DFPT Γ-point phonons, permittivity and Born charges with their ground state (10 atoms, 100 k-points, further k-points of its own for the field's response): 17 s on 4 vCPUs (Intel Xeon 6975P-C).", "pydefect, finite-size charge corrections, 11 runs: 2 to 4 s each on 4 vCPUs (AMD EPYC), summing to 31 s.", "Its runs, timed or not, include those on the perfect crystal, and the semilocal search for the defect's structures."]}}